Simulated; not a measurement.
{"formula": "LiIO4", "space_group": "P2_1/c", "property": "elastic stiffness", "method": {"name": "r²SCAN, from the stresses under strains of about 1% with the atoms relaxed, at 0 K", "program": "dft", "known_error": "In our tests of r²SCAN on semiconductors and insulators without moments, the bulk modulus was typically 6% from the measured one (167 crystals), and the shear modulus 4%, mostly too high (57)."}, "notes": ["The constants are the independent ones, in Voigt's notation, with x along a and y in the plane of a and b.", "The first three moduli are a polycrystal's, as Hill's means of Reuss's and Voigt's bounds, and they give the sound speeds and the Debye temperature. The hydrostatic bulk modulus is a single crystal's, in the limit of zero pressure. The minimum conductivity is Cahill's estimate of what vibrations alone would carry in the same solid fully disordered, at high temperature, and isn't the crystal's.", "An elastically stable crystal can still have unstable vibrations.", "The values leave out spin–orbit coupling.", "The remaining notes are on the crystal's structure and ground state.", "The gap in r²SCAN is typically 20 to 30% too narrow, by our tests."], "structure": {"cell": {"a": 5.264, "b": 8.531, "c": 8.355, "beta": 112.83}, "sites": [["Li", "4e", 0.0821, 0.0362, 0.333], ["I", "4e", 0.3523, 0.7048, 0.5702], ["O", "4e", 0.1313, 0.6287, 0.0208], ["O", "4e", 0.2469, 0.5787, 0.3873], ["O", "4e", 0.3032, 0.2339, 0.3724], ["O", "4e", 0.3283, 0.6024, 0.7481]], "relaxed_in": "r²SCAN", "starting_structure": "a measured one from the Crystallography Open Database"}, "values": {"bulk_modulus_GPa": 29.2, "shear_modulus_GPa": 16.0, "young_modulus_GPa": 40.5, "poisson_ratio": 0.27, "elastically_stable": true, "elastic_constants_GPa": {"C11": 48.6, "C12": 16.1, "C13": 21.4, "C22": 56.7, "C23": 18.1, "C33": 50.8, "C44": 15.3, "C55": 17.5, "C66": 16.9, "C15": -3.1, "C25": 1.7, "C35": -10.7, "C46": 2.1}, "density_g_per_cm3": 3.8, "hydrostatic_bulk_modulus_GPa": 28.6, "bulk_modulus_bounds_GPa": [28.6, 29.7], "shear_modulus_bounds_GPa": [15.3, 16.6], "universal_anisotropy_index": 0.47, "bulk_over_shear_modulus": 1.82, "young_moduli_along_x_y_z_GPa": [38.1, 46.6, 33.3], "linear_compressibilities_along_x_y_z_per_TPa": [12.2, 9.75, 13.0], "longitudinal_sound_speed_km_per_s": 3.64, "transverse_sound_speed_km_per_s": 2.05, "mean_sound_speed_km_per_s": 2.28, "debye_temperature_K": 279, "minimum_lattice_thermal_conductivity_W_per_m_K": 0.73}, "ground_state": {"method": "r²SCAN", "program": "dft", "energy_above_hull_meV_per_atom": 151, "magnetic_order": "none"}, "run_times": {"this_property": ["r²SCAN relaxation in a fixed cell for the elastic constants, 9 runs (24 atoms, 60 k-points): from 11 s to 50 s (both of those: 6 steps) on 16 vCPUs, summing to 3.8 min."]}}